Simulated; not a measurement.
{"formula": "CsBi2", "space_group": "Fd-3m", "property": "sound speeds, the Debye temperature, and rough estimates of the thermal conductivity", "method": {"name": "Christoffel's equation for sound, starting from the crystal as relaxed in SCAN", "program": "VASP 6.6.1", "run_in": "SCAN", "by_quantity": ["Debye temperature, longitudinal speed of sound, transverse speed of sound: SCAN, from the elastic constants"], "in_general": "The elastic constants, from strained cells in the ground state's own method, give the speeds and the Debye temperature. Cahill's model gives the conductivity of a glass, and Slack's formula a rough one for the crystal, with no scattering calculated and the anharmonicity guessed from Poisson's ratio. In our test on 51 measured crystals, with r²SCAN's elastic constants, Slack's was typically off by a factor of 2.6, either way. The ground state's own program gives the stresses. Our own scripts fit the elastic constants to them, and apply the published formulas."}, "values": {"longitudinal_sound_speed_of_a_polycrystal_in_km/s": 2.48, "shear_sound_speed_of_a_polycrystal_in_km/s": 1.25, "Debye_mean_of_the_sound_speeds_in_km/s": 1.4, "highest_sound_speed_in_any_direction_in_km/s": 2.55, "lowest_sound_speed_in_any_direction_in_km/s": 1.19, "acoustic_impedance_of_a_polycrystal_in_MRayl": 20.0, "Debye_temperature_from_the_elastic_constants_in_K": 124, "least_lattice_thermal_conductivity_at_300_K_by_Cahill's_model_in_W/(m_K)": 0.24, "lattice_thermal_conductivity_at_300_K_by_Slack's_formula_in_W/(m_K)": null}, "structure": {"origin_choice": 2, "cell": {"a": 9.688}, "sites": [["Cs", "8a", 0.125, 0.125, 0.125], ["Bi", "16d", 0.5, 0.5, 0.5]], "relaxed_in": "SCAN", "starting_structure": "a calculated one from the Materials Project"}, "notes_on_the_results": {"notes": ["Sound, from the elastic constants by VASP's SCAN: in a polycrystal 2.48 km/s lengthwise and 1.25 in shear, from a bulk modulus of 32.6 GPa, a shear modulus of 12.6 GPa and a density of 8.05 g/cm³. Its acoustic impedance is 20.0 MRayl.", "The three waves' speeds in km/s are 2.55, 1.19 and 1.19 along a. Over all directions they range from 1.19 to 2.55.", "Debye temperature: 124 K, from a mean speed of 1.40 km/s, which is over the single crystal's directions and weights the slowest waves most.", "Cahill's model gives 0.24 W/(m K) at 300 K for the conductivity that its lattice would have as a glass, which is roughly the least that it could have.", "In SCAN it is a metal, whose electrons carry and scatter heat, so Slack's estimate is left out."]}, "run_times": {"this_calculation": ["The learned potential PET-OMat, finite-difference Hessian to precondition DFT's relaxation, 2 runs (6 atoms): 12 to 13 s each on 4 vCPUs (AMD EPYC).", "VASP, SCAN relaxation in a fixed cell for the elastic constants, 2 runs (6 atoms, 10×10×10 k-mesh): 5.3 min (2 steps) and 9.4 min (3 steps) on 32 vCPUs (Intel Xeon).", "Together these used 7.9 vCPU-hours."]}}